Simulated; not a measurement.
{"formula": "C26H34I2N6Ni", "space_group": "P-1", "property": "relaxed structure and formation energy", "method": {"name": "r²SCAN+rVV10", "program": "dft", "known_error": "On molecular and organic crystals with hydrogen in our tests, none with a Hubbard U, it put 14 formation energies 0.1 eV per atom below their measured enthalpies, and made volumes 5% too small, on average. Its competing phases and elements may have used any of our builds. Put on one zero, their energies agreed within 0.13 meV per atom in nine of ten, but about one magnetic run in fifty ended in another state."}, "notes": ["The values with spin–orbit coupling rest on a further run, with no atom moved. All the others leave it out.", "The hull is built from a list of measured and predicted phases of these elements, in the same method. Most of those were relaxed by a learned potential and then loosely by DFT, which in a few left the potential's cell as it was.", "In our tests the cohesive energies of 22 transition metals missed by 0.4 eV per atom on average, and a compound carries its elements' errors in proportion.", "The formation energy leaves out zero-point energy, which matters with so much hydrogen.", "The cohesive energy is relative to free atoms, and not to free molecules.", "An organic compound can lie far above the hull and still keep, since its bonds change only over high barriers.", "The groups are judged by their atoms' distances, and leave out bonds to metals.", "A label such as N1 counts that element's sites, in the structure's order.", "Our list of phases has no other structure of this formula, so none was compared.", "In a crystal of molecules, the gap in r²SCAN+rVV10 was typically 35 to 45% narrower than by G₀W₀ in our tests."], "structure": {"cell": {"a": 8.664, "b": 9.575, "c": 9.348, "alpha": 77.95, "beta": 89.49, "gamma": 64.9}, "sites": [["N", "2i", 0.2609, 0.7069, 0.1659], ["N", "2i", 0.3036, 0.5241, 0.0613], ["N", "2i", 0.3541, 0.5526, 0.1797], ["H", "2i", 0.0667, 0.09, 0.4999], ["H", "2i", 0.0614, 0.5429, 0.3239], ["H", "2i", 0.0877, 0.4357, 0.9049], ["H", "2i", 0.0879, 0.8884, 0.7333], ["H", "2i", 0.1418, 0.3044, 0.5285], ["H", "2i", 0.1748, 0.8945, 0.2641], ["H", "2i", 0.2672, 0.7057, 0.3871], ["H", "2i", 0.3065, 0.2995, 0.0926], ["H", "2i", 0.3514, 0.7671, 0.5824], ["H", "2i", 0.3585, 0.9902, 0.3857], ["H", "2i", 0.3858, 0.3626, 0.9276], ["H", "2i", 0.4187, 0.1104, 0.605], ["H", "2i", 0.4258, 0.3389, 0.4173], ["H", "2i", 0.4612, 0.8535, 0.1808], ["H", "2i", 0.4432, 0.3313, 0.6913], ["H", "2i", 0.4883, 0.8392, 0.6436], ["H", "2i", 0.5099, 0.3029, 0.0994], ["Ni", "1a", 0, 0, 0], ["C", "2i", 0.0321, 0.1935, 0.4103], ["C", "2i", 0.0297, 0.4475, 0.3127], ["C", "2i", 0.0561, 0.5402, 0.8175], ["C", "2i", 0.0529, 0.7954, 0.7197], ["C", "2i", 0.0745, 0.3145, 0.4269], ["C", "2i", 0.098, 0.6619, 0.8356], ["C", "2i", 0.1516, 0.7823, 0.0418], ["C", "2i", 0.1812, 0.6577, 0.9724], ["C", "2i", 0.2816, 0.7768, 0.2847], ["C", "2i", 0.3814, 0.3616, 0.0439], ["C", "2i", 0.4513, 0.7881, 0.2886], ["C", "2i", 0.465, 0.8716, 0.4067], ["C", "2i", 0.4696, 0.7801, 0.5619], ["I", "2i", 0.2263, 0.0708, 0.8847]], "relaxed_in": "r²SCAN+rVV10", "before_relaxation": {"source": "a measured one from the Crystallography Open Database", "space_group": "P-1", "cell": {"a": 8.785, "b": 9.566, "c": 9.618, "alpha": 77.54, "beta": 89.78, "gamma": 64.88}, "sites": [["N", "2i", 0.26, 0.7028, 0.1636], ["N", "2i", 0.3038, 0.5204, 0.0624], ["N", "2i", 0.3536, 0.5477, 0.1785], ["H", "2i", 0.0466, 0.1077, 0.4804], ["H", "2i", 0.0504, 0.5323, 0.3181], ["H", "2i", 0.0855, 0.4483, 0.8971], ["H", "2i", 0.0896, 0.8742, 0.7347], ["H", "2i", 0.1205, 0.3093, 0.5071], ["H", "2i", 0.1865, 0.8807, 0.2673], ["H", "2i", 0.2747, 0.7076, 0.3725], ["H", "2i", 0.314, 0.3017, 0.0853], ["H", "2i", 0.3626, 0.7651, 0.5611], ["H", "2i", 0.3647, 0.9743, 0.3815], ["H", "2i", 0.3905, 0.3567, 0.944], ["H", "2i", 0.434, 0.1157, 0.6109], ["H", "2i", 0.4362, 0.3281, 0.4327], ["H", "2i", 0.4555, 0.8462, 0.1887], ["H", "2i", 0.4593, 0.3221, 0.6982], ["H", "2i", 0.4803, 0.8352, 0.6174], ["H", "2i", 0.4963, 0.3005, 0.0969], ["Ni", "1a", 0, 0, 0], ["C", "2i", 0.0203, 0.1978, 0.4033], ["C", "2i", 0.0226, 0.4492, 0.3073], ["C", "2i", 0.0585, 0.5391, 0.8207], ["C", "2i", 0.061, 0.7913, 0.7247], ["C", "2i", 0.0635, 0.3176, 0.4198], ["C", "2i", 0.101, 0.6599, 0.8387], ["C", "2i", 0.1518, 0.779, 0.0417], ["C", "2i", 0.1814, 0.6552, 0.9739], ["C", "2i", 0.2807, 0.7734, 0.2798], ["C", "2i", 0.3827, 0.3562, 0.0458], ["C", "2i", 0.4463, 0.7858, 0.2833], ["C", "2i", 0.4619, 0.8682, 0.3984], ["C", "2i", 0.4676, 0.7771, 0.5493], ["I", "2i", 0.2216, 0.0712, 0.8836]]}}, "values": {"formation_energy_eV_per_atom": -0.042, "energy_above_hull_meV_per_atom": 194, "cohesive_energy_eV_per_atom": 4.63, "band_gap_eV": 2.05, "gap_is_direct": false, "least_direct_gap_eV": 2.1, "density_g_per_cm3": 1.8, "volume_Å3_per_atom": 9.91, "magnetic_order": "none", "formation_energy_with_spin_orbit_eV_per_atom": -0.042, "band_gap_with_spin_orbit_eV": 1.99, "least_direct_gap_with_spin_orbit_eV": 2.03, "covalent_groups_of_non_metals_per_formula_unit": {"C13H17N3": 2}, "dimensions_of_bonding": 0, "is_polar": false, "nearest_neighbours_Å": {"H–C": 1.08, "N–N": 1.31, "N–C": 1.36, "C–C": 1.39, "Ni–C": 1.89, "Ni–I": 2.5}, "neighbours": {"N1 and N2": "1 N at 1.31 to 1.33 Å and 2 C at 1.36 to 1.46 Å", "N3": "2 N at 1.31 and 1.33 Å (104° apart)", "H1, H2, H3, H4, H5, H6, H7, H8, H9, H10, H11, H12, H13, H14, H15, H16 and H17": "1 C at 1.08 to 1.10 Å", "Ni": "2 C at 1.89 Å (180° apart) and 2 I at 2.50 Å [NiC₂I₂ square]", "C1, C2, C3, C4 and C5": "1 H at 1.08 to 1.09 Å and 2 C at 1.39 to 1.40 Å (C–C–C 120°)", "C6": "3 C (2 at 1.40 and 1 at 1.46 Å)", "C7": "1 N at 1.36 Å, 1 C at 1.40 Å (N–C–C 102°) and 1 Ni at 1.89 Å", "C8": "1 N at 1.37 Å and 2 C at 1.40 and 1.46 Å", "C9": "2 H at 1.09 Å (109° apart), 1 N at 1.46 Å and 1 C at 1.52 Å (N–C–C 112°)", "C10": "3 H at 1.09 Å and 1 N at 1.45 Å", "C11 and C12": "2 H at 1.09 to 1.10 Å (106 to 108° apart) and 2 C at 1.52 Å (C–C–C 112 to 113°)", "C13": "3 H at 1.09 Å and 1 C at 1.52 Å", "I": "1 Ni at 2.50 Å"}, "lowest_mixture_of_other_formulas": [{"formula": "C", "share_of_atoms": 0.326}, {"formula": "CH4", "space_group": "I-43m", "share_of_atoms": 0.254, "formation_energy_eV_per_atom": -0.258, "structure_is_from": "the Materials Project"}, {"formula": "NH3", "space_group": "P2_13", "share_of_atoms": 0.232, "formation_energy_eV_per_atom": -0.365, "structure_is_from": "the Materials Project"}, {"formula": "NH4I", "space_group": "P4/nmm", "share_of_atoms": 0.174, "formation_energy_eV_per_atom": -0.499, "structure_is_from": "the Materials Project"}, {"formula": "Ni", "share_of_atoms": 0.015}], "energy_above_that_mixture_meV_per_atom": 194}, "measured": ["Measured at 100 K: a = 8.785 Å, b = 9.566 Å, c = 9.618 Å, α = 77.54°, β = 89.78° and γ = 64.88° (Wei et al., Organometallics, 2014; COD 4084101). The relaxed volume is 3.8% smaller. In the measured cell, the relaxed fractional coordinates put every atom but H within 0.14 Å of its measured place, and every H within 0.28 Å. A measured place of H is often rough, above all where it was found with X-rays, which hardly see H and put it too near the atom that it is bonded to."], "notes_on_the_results": {"notes": ["DFT reaches this structure both by itself and after a learned potential has taken the relaxation's first steps. No distortion of lower symmetry was looked for, except any that an order of spins or orbitals brings, so the crystal may be unstable against one.", "The strongest bonds, judged by their lengths, form separate NiC₂₆N₆H₃₄I₂ groups, and the shortest contact between those is H–H at 2.31 Å. Between atoms other than H it is N–C at 3.32 Å.", "The formation energy is relative to N₂ molecules, H₂ molecules, ferromagnetic fcc Ni, graphite and solid I₂.", "No moments survive from a start with parallel spins.", "The band gap is indirect, from the zone-boundary point k = (0.5, 0, −0.5) to a point near k = (0.06, −0.19, 0.08). The least direct gap lies at a point near k = (0.06, −0.19, 0.08). Here k is in the reciprocal axes of the conventional cell."]}, "run_times": {"relaxation_and_ground_state": ["The learned potential PET-OMat, first guess at the structure, which DFT may not use (69 atoms): 53 s on 4 vCPUs (AMD EPYC).", "r²SCAN+rVV10 single point, 3 runs (69 atoms): from 12 s (12 k-points) to 35 s (18 k-points, spin-polarised) on 16 vCPUs (Intel Xeon), summing to 80 s.", "r²SCAN+rVV10 relaxation, 5 runs (69 atoms): from 17 s (18 k-points, 2 steps) to 2.8 min (18 k-points, 15 steps) on 16 vCPUs (Intel Xeon), summing to 5.4 min.", "r²SCAN+rVV10 single point with band energies, 3 runs (69 atoms, 18 k-points): from 16 s (bands at 15 k-points) to 60 s (bands at 96 k-points) on 16 vCPUs (Intel Xeon), summing to 1.7 min.", "r²SCAN+rVV10+SOC single point with band energies (69 atoms, 12 k-points, bands at 13 k-points): 44 s on 16 vCPUs (Intel Xeon).", "Together these used 2.5 vCPU-hours."]}}